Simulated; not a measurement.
{"formula": "Lu3Ge4", "space_group": "Cmcm", "property": "relaxed structure and formation energy", "method": {"name": "r²SCAN", "program": "dft", "known_error": "On alloys and other crystals with few anions or none in our tests, it missed measured formation enthalpies by 0.05 eV per atom and volumes by 1.5% on average. Its competing phases and elements may have used any of our builds. Put on one zero, their energies agreed within 0.13 meV per atom in nine of ten, but about one magnetic run in fifty ended in another state."}, "notes": ["A learned potential took the relaxation's first steps, and DFT finished it. No distortion of lower symmetry was looked for, except any that an order of spins or orbitals brings, so the crystal may be unstable against one.", "The hull is built from a list of measured and predicted phases of these elements, in the same method. Most of those were relaxed by a learned potential and then loosely by DFT, which in a few left the potential's cell as it was.", "The states at the Fermi level are averaged over about 0.1 eV.", "A label such as Lu1 counts that element's sites, in the structure's order.", "The formation energy is relative to hcp Lu (ferromagnetic in r²SCAN, unlike the real metal; the moments lower that metal by about 25 meV per Lu atom) and diamond Ge.", "Our list of phases has no other structure of this formula, so none was compared."], "structure": {"cell": {"a": 3.96, "b": 10.421, "c": 14.007}, "sites": [["Lu", "4c", 0, 0.0521, 0.25], ["Lu", "8f", 0, 0.3337, 0.0969], ["Ge", "4a", 0, 0, 0], ["Ge", "4c", 0, 0.7822, 0.25], ["Ge", "8f", 0, 0.3764, 0.6087]], "relaxed_in": "r²SCAN", "before_relaxation": {"source": "a calculated one from the Materials Project", "space_group": "Cmcm", "cell": {"a": 3.962, "b": 10.408, "c": 13.992}, "sites": [["Lu", "4c", 0, 0.0509, 0.25], ["Lu", "8f", 0, 0.3326, 0.0969], ["Ge", "4a", 0, 0, 0], ["Ge", "4c", 0, 0.7811, 0.25], ["Ge", "8f", 0, 0.3775, 0.6087]]}}, "values": {"formation_energy_eV_per_atom": -0.764, "energy_above_hull_meV_per_atom": 0, "cohesive_energy_eV_per_atom": 4.84, "band_gap_eV": 0.0, "states_at_fermi_level_per_eV_per_atom": 0.25, "unenhanced_sommerfeld_coefficient_mJ_per_K2_per_mol_of_atoms": 0.59, "density_g_per_cm3": 9.37, "volume_Å3_per_atom": 20.64, "magnetic_order": "none", "dimensions_of_bonding": 3, "is_polar": false, "nearest_neighbours_Å": {"Ge–Ge": 2.58, "Lu–Ge": 2.81}, "neighbours": {"Lu1": "9 Ge (7 at 2.81 to 3.11 and 2 at 3.54 Å) and 6 Lu (2 at 3.63 and 4 at 3.70 Å)", "Lu2": "8 Ge at 2.91 to 3.03 Å and 5 Lu (1 at 3.63, 2 at 3.70 and 2 at 3.79 Å) [1 more Ge at 3.73 Å]", "Ge1": "4 Ge at 2.81 Å and 6 Lu (4 at 2.96 and 2 at 3.54 Å) [2 more Lu at 3.73 Å]", "Ge2": "2 Ge at 2.58 Å and 7 Lu (1 at 2.81, 4 at 2.97 and 2 at 3.11 Å)", "Ge3": "3 Ge (1 at 2.58 and 2 at 2.81 Å) and 6 Lu at 2.90 to 3.03 Å"}, "lowest_mixture_of_other_formulas": [{"formula": "LuGe", "space_group": "Cmcm", "share_of_atoms": 0.857, "formation_energy_eV_per_atom": -0.876, "structure_is_by_analogy": true}, {"formula": "Ge", "share_of_atoms": 0.143}], "energy_above_that_mixture_meV_per_atom": -13}, "notes_on_the_results": {"notes": ["The relaxed crystal is itself among the listed phases, one from the Materials Project, and the Materials Project or the COD lists a sample in its space group.", "No lower state came from starting with parallel spins.", "Its electrons could fill whole bands, but these overlap the next by at least 1.81 eV."]}, "run_times": {"relaxation_and_ground_state": ["r²SCAN single point, 2 runs (14 atoms): 22 s (40 k-points, spin-polarised) and 24 s (120 k-points, light settings) on 4 vCPUs (AMD EPYC).", "r²SCAN single point, 3 runs (14 atoms): from 11 s (120 k-points, spin-polarised, light settings) to 14 s (300 k-points) on 16 vCPUs (AMD EPYC), summing to 39 s.", "r²SCAN relaxation (14 atoms, 180 k-points, 5 steps): 18 s on 16 vCPUs (AMD EPYC).", "r²SCAN single point with band energies (14 atoms, 160 k-points, bands at 169 k-points): 25 s on 16 vCPUs (AMD EPYC).", "Together these used 25 vCPU-minutes."]}}